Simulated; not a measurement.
{"title": "A matched pair for the selective deposition of Ru: Ru(PhEt)(Et-chd), with no inhibitor, on Ru(0001) and on H-terminated cristobalite", "precursor": "Ru(PhEt)(Et-chd) [(1-ethyl-1,4-cyclohexadiene)(ethylbenzene)ruthenium]", "co-reactant": "H₂ [hydrogen]", "series": ["Selective deposition: each precursor, with no inhibitor, on two surfaces. The first is bare Ru(0001), and the second is α-cristobalite SiO₂(101) with 4.9 Si–H per nm²", "Selective deposition: Ru(PhEt)(Et-chd) [(1-ethyl-1,4-cyclohexadiene)(ethylbenzene)ruthenium], with no inhibitor, on two surfaces. The first is bare Ru(0001), and the second is each member in turn"], "method": "Plane-wave PAW DFT, on periodic slabs. Learned potentials quenched any glass and proposed the poses and paths, and r²SCAN+rVV10 refined the lowest, so it gives the structures, bond lengths and charges. The other functionals' energies are single points on those structures, with hybrids only where the slab has a gap. A lower pose or path may exist, and only a few sorts of first reaction were searched.", "known_errors": "Such calculations failed our test of whether they predict a measured selectivity. A kinetic rule, which we fixed beforehand, turned their energies into a call of growth on one surface, on the other, or with no selectivity. It was right for 22 of 50 published cases (44%), where always saying “no selectivity” is right for 25. Of the 25 selective cases it got 6 and had 3 backwards, and it called 9 of the other 25 selective. Where all the functionals agreed it was right for 19 of 38. On 24 further cases it got 11, as does that same guess. This tests the slabs, the energies and that rule together, and says nothing of any one energy's accuracy. The simpler comparisons of rates that are given here weren't tested themselves, and neither they nor the methods' agreement should be read as a forecast of whether or where a film grows. Each surface is one small, ideal patch, which is taken to stay as it is. A rate is that of the most reactive site that was found, however scarce, so a face with few such sites can seem as reactive as one with many. Steps, grain boundaries, dirt, later reactions, the precursor's decomposition in the gas and the growth of nuclei are left out, so a ratio of first steps' rates isn't a film's selectivity. This method's transition states missed our check against measurements: r²SCAN+rVV10 put 18 of 19, mostly of small molecules on silicon and metals, lower against the gas than experiments do, and was off by 0.38 eV on average (76% of their mean size, or 3.7 decades in a rate at 250 °C), and rev-vdW-DF2 by 0.30 eV (59%). A second check judged r²SCAN+rVV10's mean errors by pass marks that we fixed beforehand. Its measurements are mostly of small molecules, and its desorptions mostly of weakly bound ones, near 200 K. The 55 free-energy barriers to desorption from metals were 22% off, mostly too high, which passes, but is no better than guessing one value for all (rev-vdW-DF2 was 30% off, mostly too low, and misses). Without Au and Ag r²SCAN+rVV10's error is 32%, which would miss. The 31 on bare oxides and graphite were 18% off, which passes (rev-vdW-DF2 was 29% off, and misses). The 20 prefactors of desorption were 1.5 decades off, mostly too high, which only just passes, but is no better than guessing one value for all. The 16 free-energy barriers to a first reaction on metals were 26% off, mostly too low, which misses (rev-vdW-DF2 was 26% off, mostly too low, and misses). The 14 free-energy barriers to a layer's decomposition on metals were 51% off, mostly too high, which misses, and is no better than guessing one value for all (rev-vdW-DF2 was 50% off, and misses). The worst was four times too high, in a perfect layer that left its fragments no free site, and 3 more layers gave no value. The 10 chances that a precursor reacts at a collision were 4.2 decades off, too high in 8, which misses, and is no better than guessing one value for all (rev-vdW-DF2 was 4.0 decades off, too high in 8, and misses). About half of those references are our estimates from the dose that saturates a face, whereas the calculation is for its best site. The 12 chances that H₂ or CH₄ reacts at a collision with a metal were 1.6 decades off, too high in 12, which passes (rev-vdW-DF2 was 1.0 decades off, too high in 10, and passes). The 43 full layers' densities were 27% off, which misses. On metals the outcome was right for 42 of 43 molecules that react on heating, and 18 of 27 that leave whole, which misses. Another 5 of its slowest cases hadn't ended. No rate was checked for a precursor of Mo, Ru or Hf, on a native oxide, or for any precursor on a layer.", "definitions": "Energies are electronic ones, in eV, with no zero-point term. A binding energy, a top and a reaction energy count from the surface and the molecule apart, and are negative where they lie lower. A reaction's top is its highest saddle, or what stands in for one, and its products may lie higher still. Its barrier is that top above the whole molecule's bound state, as it's given. No barrier was searched between that state and the gas or a path's start, so the desorption barrier is taken as the binding's size. A reaction's values are those of the site where its path was followed, and its product may lie lower at another. A table of the fastest reaction's rates takes each method's own fastest at each temperature. A star marks what is bound to the surface, and ·H a molecule or ligand that has taken up a hydrogen.", "rates": {"about": "Rates are by transition-state theory, from each named method's energies on r²SCAN+rVV10's structures, with a value for each temperature. The spread is the range of the methods' logarithms. rev-vdW-DF2 and optB88-vdW are close kin, so their agreement shows little. Gases are ideal, with their translation, rigid rotation, symmetry number and spin. Calculated vibrations are r²SCAN+rVV10's harmonic ones, of the whole molecule and of the surface's light atoms that it engages. A small imaginary one counts as real, and any under 50 cm⁻¹ is raised to that. Estimated vibrations come from a rule of ours, which turns a gas's rigid motions into soft vibrations and is fitted to calculated ones, so their prefactors are only typical ones. On 919 calculated states, most of them outside that fit, it misses the free energy's thermal part by 12% on average (about 13-fold in a rate at 280 °C), and by far more with bulky ligands, so it's shifted to match a like calculated state where there is one. Every site is taken to cover 0.2 nm², to match the calculated one, to ignore its neighbours and to trap each molecule that strikes it while it's empty. Desorption follows from that by detailed balance. “At once” marks a constant over kT/h, about 10¹³ s⁻¹, where this theory fails and no spread is given. A reaction's rate is how fast an unreacted site is converted for good, if that were its only reaction. A product can fall back until its by-product leaves, or until a further step uses it up, which is assumed to take a second. Only the time that a site spends unreacted is counted, so a rate can exceed that step's. An H atom that splits off an arriving molecule on a metal is assumed not to return. The rate includes the wait for a molecule, so it can't exceed the collisions, and methods that all reach that limit may still differ on the barrier. Tunnelling, other conformers and a weakly bound molecule's free gliding are left out, so the spread isn't the whole error. These are single steps on an ideal face, and not rates of growth.", "celsius": [150, 250, 350], "pressures_Pa": {"precursor": 10, "co-reactant": 100}}, "surfaces": {"Ru(0001)": {"is": "bare Ru(0001)", "work_function_eV": {"r²SCAN+rVV10": 5.15}}, "H-terminated cristobalite": {"is": "α-cristobalite SiO₂(101) with 4.9 Si–H per nm²", "slab's_band_edges_from_the_vacuum_eV": {"r²SCAN+rVV10": {"highest_filled": -8.14, "lowest_empty": -0.74}, "HSE06-D3(BJ)": {"highest_filled": -8.93, "lowest_empty": -0.38}}}}, "precursor_on_the_clean_surfaces": {"Ru(0001)": {"cell": "1.01 nm², 64 atoms before the gas, 3×3 k-points and 510 eV", "doubts": ["Some of these results are doubtful; see the notes after them."], "whole_molecule": {"held_by": "4 bonds between its Ru and the face's Ru and 4 bonds between its C and the face's Ru", "shortest_distances_Å": {"its Ru to the face's Ru": 2.38, "its C to the face's Ru": 2.14}, "its_most_stretched_bond": "Ru–C, by 91%", "bader_charge_of_the_bound_molecule_e": -0.54, "binding_energy_eV": {"r²SCAN+rVV10": -3.4, "rev-vdW-DF2": -2.82, "optB88-vdW": -2.79, "spread": "0.61 eV (18%)"}, "vibrations": "calculated", "desorption": {"log10_prefactor_per_second_at_250_C": 18.6, "log10_rate_constant_per_second": {"r²SCAN+rVV10": [-23.3, -15.2, -9.8], "rev-vdW-DF2": [-16.3, -5.1], "optB88-vdW": [-16.0, -9.3, -4.9]}}}, "fastest_reaction_by_r²SCAN+rVV10_at_250_C": {"equation": "Ru(PhEt)(Et-chd) → Ru(PhEt)* + Et-chd*", "doubts": ["Some of these results are doubtful; see the notes after them."], "sort": "scission of its Ru–Et-chd bond", "lengths_at_its_top_Å": {"Ru–C, parting": 2.86}, "bader_charge_of_the_gas's_atoms_at_its_end_e": -0.43, "vibrations": "calculated", "log10_prefactor_per_second_at_250_C": 14.5, "notes_on_the_results": {"doubts": ["Its saddle is that of one stage of the reaction, and wasn't joined to the reactants and the product, so a higher one may lie on the way.", "On its path the molecule comes near its periodic image, so the values include that contact."]}}, "notes_on_the_results": {"doubts": ["The bound molecule comes within 2.3 Å of its periodic image, so its energy includes that contact.", "The bound molecule has a bond far longer than in the gas (Ru–C, by 91%), so it's only loosely called whole. Its binding, and the barriers that count from it, are those of a molecule that has already opened or partly come apart."]}}}, "co_reactant_on_the_clean_surface": {"Ru(0001)": {"cell": "1.01 nm², 64 atoms before the gas, 3×3 k-points and 510 eV", "doubts": ["Some of these results are doubtful; see the notes after them."], "whole_molecule": {"held_by": "2 bonds between its H and the face's Ru", "shortest_distances_Å": {"its H to the face's Ru": 1.7}, "its_most_stretched_bond": "H–H, by 28%", "bader_charge_of_the_bound_molecule_e": -0.07, "binding_energy_eV": {"r²SCAN+rVV10": -0.68, "rev-vdW-DF2": -0.51, "optB88-vdW": -0.43, "spread": "0.25 eV (37%)"}, "vibrations": "calculated", "desorption": {"log10_prefactor_per_second_at_250_C": 14.7, "log10_rate_constant_per_second": {"r²SCAN+rVV10": [7.1, 8.5, 9.5], "rev-vdW-DF2": [9.1, 10.2, 10.9], "optB88-vdW": [10.1, 11.0, 11.6], "spread": [3.0, 2.5, 2.1]}}}, "fastest_reaction_by_r²SCAN+rVV10_at_250_C": {"equation": "H₂ → H* + H*", "doubts": ["Some of these results are doubtful; see the notes after them."], "sort": "scission of its H–H bond", "lengths_at_its_top_Å": {"H–H, parting": 1.17}, "bader_charge_of_the_gas's_atoms_at_its_end_e": -0.56, "barrier_eV": {"r²SCAN+rVV10": 0.02, "rev-vdW-DF2": 0.03, "optB88-vdW": 0.04, "spread": "0.02 eV"}, "top_eV": {"r²SCAN+rVV10": -0.66, "rev-vdW-DF2": -0.48, "optB88-vdW": -0.38, "spread": "0.28 eV (42%)"}, "reaction_energy_eV": {"r²SCAN+rVV10": -1.38, "rev-vdW-DF2": -1.17, "optB88-vdW": -1.04, "spread": "0.34 eV (25%)"}, "vibrations": "calculated", "notes_on_the_results": {"doubts": ["By r²SCAN+rVV10 at 250 °C its H could return within a second, so its rate holds only if that H is carried off."]}}, "log10_rate_of_the_fastest_reaction_per_site_per_second": {"r²SCAN+rVV10": [6.3, 6.2, 6.2], "rev-vdW-DF2": [6.3, 6.2, 6.2], "optB88-vdW": [6.3, 6.2, 6.2], "spread": [0.0, 0.0, 0.0]}, "notes_on_the_results": {"doubts": ["The bound molecule has a bond far longer than in the gas (H–H, by 28%), so it's only loosely called whole."]}}}, "comparison": {"about": "These are calculated steps on ideal slabs, and no forecast of whether or where a film grows, even where the methods agree. A rule that we built on such steps called 22 of 50 published cases of selective deposition rightly (44%), where always saying “no selectivity” gets 25. What follows comes from the same states as the rates above. The precursor's uptake is how often an empty site gains it for at least a second. Where the bound molecule stays that long, every collision is assumed to count, less any that a calculated saddle before that state turns back. Otherwise it's the collisions times the chance of its likeliest reaction that leaves its central atom there. It has a range where a product can fall back or carry that atom off, or where the whole molecule, if it ignored its neighbours, would fill most sites but leaves within a second, as the further step that uses that state up takes a second or no time. Where r²SCAN+rVV10 has a by-product leave within that second, its calculated exit is the further step, and gives no range.", "log10_of_the_precursor's_uptake_on_Ru(0001)_over_that_on_H-terminated cristobalite": {"r²SCAN+rVV10": ["14.6 to 15.9", "12.7 to 13.7"], "rev-vdW-DF2": ["16.1 to 17.2", 14.7, 13.1], "optB88-vdW": [13.2, 11.5, 10.4]}, "at_250_C": "By r²SCAN+rVV10, on Ru(0001) the precursor binds by 3.4 eV and stays, and is assumed to be taken up at every collision, which is an upper limit, as any barrier on its way in is left out. On Ru(0001) its bound state already has a bond far longer than in the gas, and so is partly reacted. On H-terminated cristobalite the precursor is taken up by reacting (Ru(PhEt)(Et-chd) → Ru(PhEt)* + Et-chd, with further changes of bonds), at very roughly 10^-10 s⁻¹, or at about 10^-9 s⁻¹ if the product of another path (Si–H* + Ru(PhEt)(Et-chd) → Si–Ru(Et-chd)(PhEt·H)*), which can fall back, is used up at once. On H-terminated cristobalite the top is no saddle, so the rate is rough. On H-terminated cristobalite that reaction may have an easier way than the one that is given, so the rate may be too low. Its calculated uptake is at least tenfold faster on Ru(0001) by all 3 methods."}}